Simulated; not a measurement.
{"formula": "K3La2YSe6", "space_group": "C2/m", "property": "effective masses", "method": {"name": "r²SCAN+rVV10 without spin–orbit coupling or phonons, as the bare bands' conductivity masses, averaged over each edge's carriers at 300 K", "program": "The DFT code and BoltzTraP2 26.3.1", "known_error": "In our tests against HSE06 with spin–orbit coupling, r²SCAN's mean masses were 8% off for the electrons of 12 semiconductors and 13% off for the holes of nine, which were mostly too light."}, "notes": ["A carrier's mass is the harmonic mean over directions.", "The distance to the next band is the least at one k-point, among the states within 0.1 eV of the edge.", "Coordinates of k are in the reciprocal axes of the conventional cell.", "The remaining notes are on the crystal's structure and ground state.", "The gap in r²SCAN+rVV10 is typically 20 to 30% too narrow, by our tests."], "values": {"electron_mass_mₑ": 0.63, "electron_masses_by_direction_mₑ": {"along b": 0.59, "at 5° from a": 0.6, "at 5° from the normal to the ab plane": 0.71}, "electron_density_of_states_mass_mₑ": 1.5, "effective_density_of_conduction_states_at_300_K_per_cm3": 4.4e+19, "conduction_bottom_at": "zone-boundary point k = (0, 1, 0)", "distance_to_the_next_conduction_band_eV": 0.24, "hole_mass_mₑ": 1.0, "hole_masses_by_direction_mₑ": {"along a": 0.74, "along b": 0.75, "normal to the ab plane": 3.1}, "hole_density_of_states_mass_mₑ": 1.8, "effective_density_of_valence_states_at_300_K_per_cm3": 5.9e+19, "valence_top_at": "Γ", "distance_to_the_next_valence_band_eV": 0.0}, "structure": {"cell": {"a": 7.512, "b": 13.01, "c": 7.953, "beta": 108.38}, "sites": [["K", "2a", 0, 0, 0], ["K", "4g", 0, 0.3315, 0], ["La", "4h", 0, 0.1665, 0.5], ["Y", "2d", 0, 0.5, 0.5], ["Se", "4i", 0.2495, 0, 0.7131], ["Se", "8j", 0.2319, 0.3391, 0.713]], "relaxed_in": "r²SCAN+rVV10", "starting_structure": "a calculated one from the Alexandria database"}, "ground_state": {"method": "r²SCAN+rVV10", "program": "dft", "energy_above_hull_meV_per_atom": 6, "magnetic_order": "none"}, "notes_on_the_results": {"notes": ["Two bands meet at the valence top, to within 5 meV."]}, "run_times": {"this_property": ["r²SCAN+rVV10 single point with band energies, 6 runs (12 atoms, 3×3×3 k-mesh): from 7 s (bands at 53 k-points) to 54 s (bands at 263 k-points) on 16 vCPUs, summing to 2.5 min.", "BoltzTraP2, band interpolation and Boltzmann transport (12 atoms, 8 bands, 739 irreducible k-points): 32 s on 4 vCPUs (AMD EPYC).", "Together these used 43 vCPU-minutes."]}}